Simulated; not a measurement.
{"formula": "LuNiSb", "space_group": "F-43m", "property": "phonon spectrum", "method": {"name": "harmonic phonons by finite displacements in r²SCAN", "program": "The DFT code for the forces and phonopy 4.13 for the interpolation, with our own scripts for the force constants and sums", "known_error": "In our tests of r²SCAN on insulators without moments, the highest optical frequency at Γ, without any longitudinal shift, was typically 1.3% from the measured one (91 crystals) and the entropy at 298 K 1.2% (62), with nine in ten within about 6 and 4%, but one soft polar mode was 30% too low."}, "notes": ["The force constants are from frozen waves at 6 distinct wavevectors, on a superlattice that is at least 12 Å across.", "The LO–TO splitting is from Born charges and ε∞ found by perturbation theory with r²SCAN.", "The optical frequencies at Γ are without the shift of the longitudinal modes.", "The sums over the modes are given whether or not the crystal survives to each temperature, and leave out anharmonicity and thermal expansion.", "An instability between the calculated wavevectors could be missed, as could a weak one to a uniform strain.", "The Debye temperature is that of a Debye spectrum with the same mean frequency, and can lie far from the usual one, which rests on the sound waves.", "The dispersion's lines are in the reciprocal axes of the conventional cell, and run from Γ up to the wave that doubles the primitive cell. A point with * is interpolated, which is least sure for the lowest branches, and can make a real mode imaginary. At ζ = 0 the longitudinal modes have their shift for that direction.", "The values leave out spin–orbit coupling."], "caution": "The crystal's structure or ground state is in some doubt; see the notes after the results.", "values": {"has_imaginary_modes": false, "highest_frequency_cm-1": 204, "optical_frequencies_at_gamma_cm-1": [160, 160, 160, 190, 190, 190], "highest_longitudinal_frequency_at_gamma_cm-1": 203, "frequencies_at_zone_boundary_cm-1": {"X": [85, 88, 88, 148, 148, 183, 187, 187, 189], "L": [94, 94, 133, 136, 136, 161, 188, 188, 188]}, "dispersion_cm-1": {"(ζ, 0, 0)": {"ζ = 0": [0, 0, 0, 160, 160, 162, 190, 190, 203], "ζ = 1/4*": [32, 32, 61, 154, 159, 159, 189, 189, 204], "ζ = 1/2": [60, 60, 107, 140, 157, 157, 189, 189, 204], "ζ = 3/4*": [80, 80, 98, 151, 151, 162, 188, 188, 199], "ζ = 1": [85, 88, 88, 148, 148, 183, 187, 187, 189]}, "(ζ, ζ, 0)": {"ζ = 0": [0, 0, 0, 160, 160, 162, 190, 190, 203], "ζ = 1/4*": [45, 52, 80, 152, 153, 160, 189, 189, 203], "ζ = 1/2": [77, 94, 122, 136, 147, 162, 183, 187, 198], "ζ = 3/4*": [85, 97, 102, 141, 157, 174, 181, 186, 192], "ζ = 1": [85, 88, 88, 148, 148, 183, 187, 187, 189]}, "(ζ, ζ, ζ)": {"ζ = 0": [0, 0, 0, 160, 160, 162, 190, 190, 203], "ζ = 1/8*": [31, 31, 50, 158, 158, 160, 190, 190, 203], "ζ = 1/4*": [59, 59, 94, 152, 152, 156, 189, 189, 201], "ζ = 3/8*": [83, 83, 125, 142, 142, 155, 189, 189, 194], "ζ = 1/2": [94, 94, 133, 136, 136, 161, 188, 188, 188]}}, "density_of_states": {"bin_width_cm-1": 20, "percent_of_modes": [0, 1, 2, 5, 17, 8, 5, 23, 7, 30, 2]}, "mean_frequency_cm-1": 144, "mean_frequency_by_element_cm-1": {"Lu": 115, "Ni": 174, "Sb": 143}, "debye_temperature_of_the_mean_frequency_K": 276, "widest_gap_cm-1": 0, "zero_point_energy_meV_per_atom": 26.8, "vibrational_free_energy_meV_per_atom": {"50 K": 26, "100 K": 22, "200 K": 1, "298 K": -31, "600 K": -173, "1000 K": -421}, "vibrational_entropy_J_per_K_mol_atoms": {"50 K": 3.5, "100 K": 12.5, "200 K": 26.7, "298 K": 36.0, "600 K": 53.0, "1000 K": 65.7}, "isochoric_heat_capacity_J_per_K_mol_atoms": {"50 K": 8.0, "100 K": 17.5, "200 K": 22.7, "298 K": 23.9, "600 K": 24.7, "1000 K": 24.8}, "isochoric_specific_heat_at_298_K_J_per_g_K": 0.202, "mean_on_site_force_constant_N_per_m": {"Lu": 152, "Ni": 108, "Sb": 155}, "rms_displacement_along_one_axis_at_298_K_Å": {"Lu": 0.069, "Ni": 0.077, "Sb": 0.067}, "rms_displacement_along_one_axis_at_0_K_Å": {"Lu": 0.031, "Ni": 0.042, "Sb": 0.033}}, "structure": {"cell": {"a": 6.225}, "sites": [["Lu", "4a", 0, 0, 0], ["Ni", "4c", 0.25, 0.25, 0.25], ["Sb", "4b", 0.5, 0.5, 0.5]], "relaxed_in": "r²SCAN", "starting_structure": "a measured one from the Crystallography Open Database"}, "ground_state": {"method": "r²SCAN", "program": "dft", "energy_above_hull_meV_per_atom": 0, "magnetic_order": "none"}, "notes_on_the_results": {"notes": ["The zone's boundary is listed only where a wave doubles the cell. The softest mode there has 69% of its kinetic energy on Lu and 31% on Sb, and moves the atoms mostly along the wavevector. Lu moves furthest.", "The spectrum has no gap wider than 6 cm⁻¹.", "The remaining notes are on the crystal's structure and ground state.", "Without spin–orbit coupling, a narrow gap in r²SCAN of a compound of Sb, Te, Hg or Tl can be too wide as well as too narrow."]}, "run_times": {"this_property": ["r²SCAN single point, 3 runs (3 atoms, 1,024 k-points): 7 to 43 s each on 4 vCPUs (AMD EPYC), summing to 88 s.", "r²SCAN single point, 12 runs: from 16 s (6 atoms, 512 k-points) to 42 s (12 atoms, 256 k-points) on 16 vCPUs (AMD EPYC), summing to 5.8 min.", "r²SCAN DFPT permittivity and Born charges with their ground state (3 atoms, 7×7×7 k-mesh, 10×10×10 k-mesh for the density and further k-points of its own for the field's response): 25 s on 4 vCPUs (AMD EPYC).", "phonopy, phonon spectrum and thermal properties from given force constants (3 atoms): 2 s on 4 vCPUs (AMD EPYC).", "phonopy, phonon density of states from given force constants (3 atoms): 2 s on 4 vCPUs (AMD EPYC).", "phonopy, phonon dispersion from given force constants (3 atoms): 2 s on 4 vCPUs (AMD EPYC).", "Together these used 1.7 vCPU-hours."]}}